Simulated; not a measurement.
{"formula": "Eu2GdUO6", "space_group": "Fm-3m", "property": "relaxed structure and formation energy", "method": {"name": "r²SCAN+U (U = 1 eV on uranium)", "program": "dft", "known_error": "On oxides and halides of Ce and uranium in our tests, it missed measured formation enthalpies by 0.04 eV per atom on average."}, "notes": ["A learned potential took the relaxation's first steps, and DFT finished it. No distortion of lower symmetry was looked for, except any that an order of spins or orbitals brings, so the crystal may be unstable against one.", "The values with spin–orbit coupling rest on a further run, with no atom moved and the spins started along c. All the others leave it out.", "The hull is built from a list of measured and predicted phases of these elements, in the same method. Most of those were relaxed by a learned potential and then loosely by DFT, which in a few left the potential's cell as it was.", "The energies of the metals with a U, and of O₂, F₂ and Cl₂, each have a shift that is fitted to measured formation enthalpies.", "Our list of phases has no other structure of this formula, so none was compared.", "r²SCAN can make the volume of a compound of divalent Eu 5% too small.", "The moments on uranium are the spins alone, without the orbital moment, which opposes the spin and is usually as large or larger. The real moments on uranium, and their order, may be quite different, or they may vanish.", "Uranium has no stable isotope, so this crystal is radioactive.", "The formation energy isn't corrected for spin–orbit coupling.", "With spin–orbit coupling a gap in r²SCAN+U is usually too narrow, so it needn't be nearer the real one than the gap without.", "r²SCAN+U can choose the wrong magnetic order, or give one to a crystal that really has none."], "caution": "Some of these results are doubtful; see the notes after them.", "values": {"formation_energy_eV_per_atom": -3.338, "energy_above_hull_meV_per_atom": 231, "band_gap_eV": 1.13, "gap_is_direct": true, "least_direct_gap_eV": 1.13, "density_g_per_cm3": 8.01, "volume_Å3_per_atom": 16.49, "magnetic_order": "ferromagnetic", "kind_of_order_is_decided_in_this_method": true, "net_moment_μB_per_formula_unit": 22.0, "band_gap_with_spin_orbit_eV": 0.81, "dimensions_of_bonding": 3, "is_polar": false, "nearest_neighbours_Å": {"U–O": 2.13, "Gd–O": 2.23, "Eu–O": 3.08}, "neighbours": {"Eu": "12 O at 3.08 Å [EuO₁₂ cuboctahedron]", "Gd": "6 O at 2.23 Å [GdO₆ octahedron]", "U": "6 O at 2.13 Å [UO₆ octahedron]", "O": "1 U at 2.13 Å, 1 Gd at 2.23 Å and 4 Eu at 3.08 Å"}, "shortest_distances_of_other_pairs_Å": {"Eu–Gd": 3.77, "Eu–U": 3.77}, "lowest_mixture_of_other_formulas": [{"formula": "Eu3UO6", "space_group": "R-3", "share_of_atoms": 0.5, "formation_energy_eV_per_atom": -3.503, "structure_is_by_analogy": true}, {"formula": "Gd2O3", "space_group": "Ia-3", "share_of_atoms": 0.25, "formation_energy_eV_per_atom": -3.81, "structure_is_from": "the Materials Project"}, {"formula": "UO2", "space_group": "Cmce", "share_of_atoms": 0.15, "formation_energy_eV_per_atom": -3.696, "structure_is_from": "our own calculations"}, {"formula": "EuO", "space_group": "Fm-3m", "share_of_atoms": 0.1, "formation_energy_eV_per_atom": -3.104, "structure_is_from": "the Materials Project"}], "energy_above_that_mixture_meV_per_atom": 231}, "structure": {"cell": {"a": 8.705}, "sites": [["Eu", "8c", 0.25, 0.25, 0.25], ["Gd", "4a", 0, 0, 0], ["U", "4b", 0.5, 0.5, 0.5], ["O", "24e", 0.2558, 0, 0]], "relaxed_in": "r²SCAN+U (U = 1 eV on uranium)", "before_relaxation": {"source": "a guess, made by putting other elements into another crystal's structure, and relaxing or resizing it with learned potentials", "space_group": "Fm-3m", "cell": {"a": 8.699}, "sites": [["Eu", "8c", 0.25, 0.25, 0.25], ["Gd", "4a", 0, 0, 0], ["U", "4b", 0.5, 0.5, 0.5], ["O", "24e", 0.2565, 0, 0]]}}, "notes_on_the_results": {"notes": ["Through its 12 O, Eu shares faces with 6 Eu, 4 Gd and 4 U, and corners with 12 Eu. Through its 6 O, Gd shares faces with 8 Eu, and corners with 6 U. Through its 6 O, U shares faces with 8 Eu, and corners with 6 Gd.", "The formation energy is relative to distorted bcc Eu (antiferromagnetic in r²SCAN), ferromagnetic hcp Gd, uranium's fitted energy and O₂'s fitted energy.", "The relaxed crystal is itself among the listed phases, one built by analogy with a form of Ba₂GdUO₆.", "Occupations of the f shells' natural orbitals, out of 1 for each spin, with U = 1 eV on uranium: U, majority 0.99, 0.24 × 3, 0.08 × 3 and minority 0.18 × 3, 0.08 × 3, 0.00. These 5f orbitals are found without spin–orbit coupling, which would mix them, so the real states are combinations of them.", "The electrons with a U may settle in several states, and this is the lowest that a search found in this cell.", "The band gap is direct, at Γ. Both edges of the gap belong to the majority spin. The valence bands are as high at L, to within 0.01 eV. r²SCAN puts europium's filled 4f states too high, so the real gap may be much wider than r²SCAN's.", "The search for the band edges with spin–orbit coupling has an SCF of its own, which ended 2.3 meV per atom below a first run's. So the values with the coupling are the search's."]}, "run_times": {"relaxation_and_ground_state": ["The learned potential PET-OMat, first guess at the structure, which DFT may not use (10 atoms): 13 s on 4 vCPUs (Intel Xeon).", "r²SCAN+U single point, 18 runs (spin-polarised): from 26 s (10 atoms, 3×3×3 k-mesh, light settings) to 2.6 min (20 atoms, 32 k-points, light settings) on 4 vCPUs (Intel Xeon), summing to 24 min.", "r²SCAN+U single point, 2 runs (40 atoms, spin-polarised): 57 s (16 k-points, light settings) and 2.7 min (108 k-points) on 16 vCPUs.", "r²SCAN+U search for the lowest filling of the orbitals, 2 runs (10 atoms, 16 k-points, spin-polarised, light settings): 26 to 90 s each on 4 vCPUs (Intel Xeon).", "r²SCAN+U relaxation (10 atoms, 4×4×4 k-mesh, spin-polarised, 5 steps): 1.9 min on 4 vCPUs (Intel Xeon).", "r²SCAN+U single point with band energies, 3 runs (10 atoms, spin-polarised): from 46 s (4×4×4 k-mesh, bands at 14 k-points) to 1.8 min (432 k-points, bands at 34 k-points) on 4 vCPUs (Intel Xeon), summing to 4.0 min.", "r²SCAN+U+SOC single point with band energies (10 atoms, 4×4×4 k-mesh, bands at 14 k-points): 17 min on 4 vCPUs (Intel Xeon).", "r²SCAN+U+SOC single point with band energies (10 atoms, 4×4×4 k-mesh, with a search for the band edges over many further k-points): 6.0 min on 16 vCPUs (Intel Xeon).", "Together these used 5.8 vCPU-hours."]}}